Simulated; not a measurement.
{"formula": "RbAlP2O7", "space_group": "P-1", "property": "band gap", "method": {"name": "HSE06, without phonons or spin–orbit coupling, but for the values that name the coupling", "program": "dft"}, "notes": ["HSE06's band edges were sought on its k-mesh, at points where the ground state's bands lie at or near their edges, and where its own levels pointed to a narrower gap. So a place that symmetry doesn't fix is usually taken from those bands, and is only rough.", "Coordinates of k are in the reciprocal axes of the conventional cell."], "values": {"band_gap_eV": 7.24, "gap_type": "indirect", "valence_top_at": "near k = (0.22, −0.03, 0.34)", "conduction_bottom_at": "Γ", "least_direct_gap_eV": 7.35, "least_direct_gap_at": "Γ", "band_gap_with_spin_orbit_eV": 7.24}, "structure": {"cell": {"a": 6.108, "b": 6.143, "c": 8.039, "alpha": 97.05, "beta": 101.93, "gamma": 103.85}, "sites": [["Rb", "1a", 0, 0, 0], ["Rb", "1b", 0, 0, 0.5], ["Al", "2i", 0.3695, 0.6753, 0.2345], ["P", "2i", 0.1887, 0.4772, 0.8153], ["P", "2i", 0.4902, 0.2321, 0.3321], ["O", "2i", 0.0654, 0.6477, 0.2608], ["O", "2i", 0.2414, 0.6203, 0.9919], ["O", "2i", 0.2498, 0.6518, 0.685], ["O", "2i", 0.3301, 0.3057, 0.8009], ["O", "2i", 0.3312, 0.3622, 0.2433], ["O", "2i", 0.4184, 0.9897, 0.2345], ["O", "2i", 0.4961, 0.7515, 0.4778]], "relaxed_in": "r²SCAN", "starting_structure": "a guess, made by putting other elements into another crystal's structure, and relaxing or resizing it with learned potentials"}, "ground_state": {"method": "r²SCAN", "program": "dft", "energy_above_hull_meV_per_atom": 0, "band_gap_eV": 6.12, "magnetic_order": "none"}, "notes_on_the_results": {"notes": ["Spin–orbit coupling doesn't change the gap in r²SCAN on this structure, and so is taken not to change HSE06's."], "on_the_method": {"known_error": "In our tests on 19 crystals other than halides to which it gave over 6 eV, HSE06 missed the measured gap, mostly an edge of absorption, by 0.65 eV on average, and was usually too narrow."}}, "run_times": {"this_property": ["HSE06 single point with band energies (22 atoms, 18 k-points, bands at 7 k-points): 15 s on 16 vCPUs (AMD EPYC).", "r²SCAN+SOC single point with band energies (22 atoms, 40 k-points, with a search for the band edges over many further k-points): 17 s on 16 vCPUs (AMD EPYC).", "Together these used 8.5 vCPU-minutes.", "Of these, the runs added for a study of the band edges with spin–orbit coupling (methods run: r²SCAN+SOC) used 4.5 vCPU-minutes.", "A calculation may also rest on runs that weren't added for it."]}}